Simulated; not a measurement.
{"formula": "Sn3(PO4)F3", "space_group": "R3", "property": "electronic permittivity and Born charges", "method": {"name": "HSE06 perturbation theory, with the ions held, on the structure from r²SCAN", "program": "dft", "known_error": "In our tests of HSE06 on 19 crystals without moments, the electronic permittivity was typically 2% from the measured one, and at worst 35% too low."}, "notes": ["The indices and the reflectance, at normal incidence, hold well below the gap and above the vibrations, and the polarisability is by Clausius and Mossotti's relation. A single permittivity is a mean over directions, and the single index and the reflectance follow from the mean electronic permittivity. The principal indices are listed lowest first, and the birefringence is their spread.", "Tensors have x along a and y in the plane of a and b, and a Born tensor is that of the atom at its site's listed position, with a row for each direction of the field. An element's sites are numbered in the structure's order.", "The structure's stability wasn't tested in HSE06.", "The values leave out spin–orbit coupling.", "The remaining notes are on the crystal's structure and ground state.", "The gap in r²SCAN is typically 20 to 30% too narrow, by our tests."], "values": {"electronic_permittivity": 3.27, "refractive_index": 1.81, "principal_refractive_indices": [1.806, 1.811, 1.811], "birefringence": 0.005, "reflectance_below_the_gap": 0.083, "electronic_polarisability_Å3_per_formula_unit": 19.7, "electronic_permittivity_tensor": [[3.28, 0, 0], [0, 3.28, 0], [0, 0, 3.26]], "born_charges_e": [{"site": "Sn", "mean": 3.04, "tensor": [[3.1, 0.38, 0.1], [0.35, 2.9, 0.36], [0.29, 0.27, 3.11]]}, {"site": "P", "mean": 3.78, "tensor": [[3.73, 0.09, 0], [-0.09, 3.73, 0], [0, 0, 3.87]]}, {"site": "O1", "mean": -2.39, "tensor": [[-2.13, 0.05, 0], [-0.05, -2.13, 0], [0, 0, -2.9]]}, {"site": "O2", "mean": -1.96, "tensor": [[-2.12, 0.68, -0.8], [0.61, -1.3, 0.41], [-0.72, 0.52, -2.46]]}, {"site": "F", "mean": -1.54, "tensor": [[-1.47, 0.91, -0.36], [1.11, -2.19, 0.67], [-0.54, 0.7, -0.97]]}]}, "measured": ["Measured: size of the birefringence 0.027 (at 546 nm, polarizing microscope with Berek compensator)."], "structure": {"cell": {"a": 11.954, "c": 4.64}, "sites": [["Sn", "9b", 0.0961, 0.5487, 0], ["P", "3a", 0, 0, 0.8363], ["O", "3a", 0, 0, 0.5009], ["O", "9b", 0.0851, 0.9445, 0.9358], ["F", "9b", 0.1317, 0.3967, 0.0547]], "relaxed_in": "r²SCAN", "starting_structure": "a measured one from the Crystallography Open Database"}, "ground_state": {"method": "r²SCAN", "program": "dft", "energy_above_hull_meV_per_atom": 0, "magnetic_order": "none"}, "run_times": {"this_property": ["HSE06 single point (11 atoms, 16 k-points): 22 s on 16 vCPUs (Intel Xeon).", "HSE06 DFPT permittivity and Born charges with their ground state, 2 runs (11 atoms): 1.7 min (16 k-points) and 3.9 min (54 k-points) on 16 vCPUs (AMD EPYC).", "Together these used 95 vCPU-minutes."]}}